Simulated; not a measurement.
{"formula": "KGeH3", "space_group": "P2_1/m", "property": "point defect", "of": {"defect": "As on Ge's site"}, "method": {"name": "HSE06 supercell at one k-point, with the atoms held where r²SCAN left them after a search in PBEsol, and corrected for its size", "program": "VASP 6.6.1, with our DFT code for the band gap and the permittivities, and pydefect 0.10.1 for the correction"}, "notes": ["Charges from +1 to −1 were calculated, in a supercell of 60 atoms whose images lie 10.7 Å apart. There, at one mean-value k-point, away from Γ, VASP relaxed ten defect structures with PBEsol, and then, with r²SCAN, the best at each charge that the defect held. A relaxation stops, often at its first step in the second functional, once it is predicted to gain under 4 meV more in the first or 8 meV in the second, and that gain is counted. One that runs out of steps may have up to 50 meV left. The size correction (after Kumagai and Oba) uses a static permittivity of 5.8 to 7.5 by axis.", "Only the nearest neighbours are listed, so longer bonds may be left out.", "The remaining notes are on the crystal's structure and ground state.", "The gap in r²SCAN is typically 20 to 30% too narrow, by our tests."], "caution": "Some of these results are doubtful; see the notes after them.", "values": {"host_band_gap_eV": 3.11, "stable_charges": [1, -1], "transition_levels": [{"charges": "+1/-1", "above_valence_band_eV": 2.06, "below_conduction_band_eV": 1.05}]}, "structure": {"cell": {"a": 4.789, "b": 5.369, "c": 6.956, "beta": 110.13}, "sites": [["K", "2e", 0.1412, 0.25, 0.2529], ["Ge", "2e", 0.3817, 0.25, 0.8195], ["H", "2e", 0.7221, 0.25, 0.8363], ["H", "4f", 0.3018, 0.0346, 0.649]], "relaxed_in": "r²SCAN", "starting_structure": "a calculated one, made by putting other elements into a structure from the Materials Project or the Crystallography Open Database and relaxing it with the learned potential PET-OMat"}, "ground_state": {"method": "r²SCAN", "program": "our DFT code", "energy_above_hull_meV_per_atom": 0, "magnetic_order": "none"}, "notes_on_the_results": {"notes": ["VASP then ran HSE06 on three of the defect's structures and on the perfect cell, with the atoms held. Those are the states that were stable in r²SCAN or might become so, and the hybrid hasn't tested any other charge. The valence-band top is the perfect cell's highest level, moved by r²SCAN's step from its k-point to the true top, and the gap of 3.1 eV is HSE06's by our DFT code.", "As the Fermi level rises through the gap, the defect's charge goes from +1 to −1. (+1/−1) lies 2.06 eV above the valence-band top and 1.05 eV below the conduction-band bottom. It takes more than one electron at once (negative U), and there the charge 0 lies 0.24 eV higher.", "Counting from the valence-band top, the study from r²SCAN's energies, in the same gap, has (+1/−1) at 1.94 eV.", "At a charge of +1, it has 3 H at 1.53 Å, where Ge had 3 H at 1.60 Å. At a charge of −1, it has 2 H at 1.54 Å, where Ge had 3 H at 1.60 Å (of which 1 H is now 3.17 Å away), and one H atom has moved 1.7 Å away from the defect's site.", "HSE06 often makes so wide a gap too narrow, by a few tenths of an eV or, in the widest, by over 2 eV, so levels may lie further from one edge or both than is given, and one just inside the true gap may be missed.", "Another form of this crystal is 3 meV per atom lower, so this one may be unstable to a distortion that this supercell can't hold."], "on_the_method": {"known_error": "Twenty donors' levels were 0.13 eV from measured ones on average, but the eight deeper than 0.1 eV were 0.3 off and the worst 1.2."}}, "run_times": {"this_property": ["Our DFT code, r²SCAN single point, 2 runs (10 atoms): 7 s (60 k-points) and 13 s (216 k-points) on 4 vCPUs (Intel Xeon).", "Our DFT code, HSE06 single point (10 atoms, 60 k-points): 35 s on 16 vCPUs (Intel Xeon).", "Our DFT code, r²SCAN single point with band energies (10 atoms, 126 k-points, bands at 4 k-points): 11 s on 4 vCPUs (Intel Xeon).", "Our DFT code, r²SCAN DFPT Γ-point phonons, permittivity and Born charges with their ground state (10 atoms, 90 k-points, further k-points of its own for the field's response): 31 s on 16 vCPUs (Intel Xeon).", "pydefect, finite-size charge corrections, 11 runs: 2 s each on 4 vCPUs (Intel Xeon), summing to 22 s.", "Its runs, timed or not, include those on the perfect crystal, and the semilocal search for the defect's structures."]}}